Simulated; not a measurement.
{"formula": "ScAl7N8", "space_group": "Cm", "property": "a dopant's or impurity's charge states, levels and formation energy", "of": {"defect": "P on Sc's site"}, "series": ["Guests on Sc's site in ScAl7N8 (Cm)", "P on Sc's site in different crystals"], "results": {"r²SCAN": {"method": {"name": "r²SCAN supercell at one k-point, searched from several starting structures in PBEsol, corrected for its size, and set against HSE06's band edges, with the energies of the states that are stable or nearly so from a larger supercell of 128 atoms", "program": "VASP 6.6.1 for the supercells and the alignment of the band edges, and our DFT code for the host's permittivities, gap in HSE06 and competing phases, with our own scripts for the search, the relaxations and the size correction", "known_error": "As it's run here, against 16 measured levels of s and p elements on a site (12 in Si or Ge), this method was 0.09 eV off on average, or 7% of the gap (34% at worst), where guessing mid-gap is 31% off. That passed our mark. It gave no value for 2 more. The tests of the method as it's run here weren't blind: the calculation, and our rules for which values count, were refined after results on those cases had been seen, though nothing was fitted to them. Formation energies were checked only for 8 interstitial 3d metals in Si, and were 0.43 eV (16%) from measured ones on average, and mostly too low.", "formation_energies": "They are VASP's, all raised by 0.14 eV, which is our DFT code's difference from it on single points at a charge of +2, each with its own elements. That is because VASP's PAW files here are lighter."}, "values": {"host_band_gap_in_HSE06_eV": 5.35, "stable_charges": [2, 0], "further_charges_may_be_stable": true, "transition_levels": [{"charges": "+2/0", "above_valence_band_eV": 4.3, "below_conduction_band_eV": 1.04}], "formation_energy_with_fermi_level_at_valence_band_top_eV": {"+2": -6.18, "0": 2.42}, "formation_energy_with_fermi_level_in_mid_gap_eV": -0.84, "growth_for_these_energies": {"favours_the_defect": "most", "chemical_potentials_from_elements_at_0_K_eV": {"P": -0.12, "Sc": -3.27}, "in_equilibrium_with": ["the phases into which the crystal would decompose, in its place", "solid Sc₂P₃N₇ (structure by analogy)", "solid ScP from the Materials Project", "solid ScN from the Materials Project"]}}, "bader_charges": {"method": "Bader's partition of r²SCAN's density in our DFT code, on VASP's structures and spins, in units of e. They are usually much smaller than formal charges.", "by_the_cell's_charge": {"+2": {"guest": 3.48, "atom_that_it_replaces": 1.87, "nearest_neighbours": [{"element": "N", "count": 4, "mean_charge": -2.36, "in_the_perfect_crystal": -2.34}]}, "0": {"guest": 1.96, "atom_that_it_replaces": 1.87, "nearest_neighbours": [{"element": "N", "count": 3, "mean_charge": -2.34, "in_the_perfect_crystal": -2.34}]}}}, "second_code": {"method": "Our DFT code repeated the stable states in r²SCAN as single points on VASP's structures and spins, with its own PAW files and its own energies of the elements. It then searched each for a lower electronic state, with the spin free and the atoms held. The structures, the band edges, any change in a larger supercell and any hydrogen-like estimate are taken from the first calculation, so those aren't checked.", "levels_above_valence_band": {"(+2/0)": {"VASP_eV": 4.3, "dft_eV": 4.29, "difference_as_percent_of_the_gap": -0.1}}, "formation_energy_from_the_elements_in_mid_gap": {"VASP_eV": 2.17, "dft_eV": 2.31, "difference_as_percent": 6.3}, "search_by_charge": {"+2": "It found no state more than 0.05 eV lower.", "0": "It found no state more than 0.05 eV lower."}}}, "HSE06": {"method": {"name": "HSE06 supercell at one k-point, with the atoms relaxed from where r²SCAN left them after a search in PBEsol, and corrected for its size, with r²SCAN's changes of energy in a larger supercell of 128 atoms", "program": "Our DFT code, after the semilocal runs in VASP 6.6.1, with our own scripts for the search, the relaxations and the size correction", "known_error": "As it's run here, against 18 measured levels of s and p elements on a site (13 in Si or Ge), this method was 0.08 eV off on average, or 9% of the gap (36% at worst), and mostly too high, where guessing mid-gap is 32% off. That passed our mark. The tests of the method as it's run here weren't blind: the calculation, and our rules for which values count, were refined after results on those cases had been seen, though nothing was fitted to them."}, "values": {"host_band_gap_eV": 5.35, "stable_charges": [2, 0], "further_charges_may_be_stable": true, "transition_levels": [{"charges": "+2/0", "above_valence_band_eV": 4.25, "below_conduction_band_eV": 1.09}]}}, "DD-RSH-CAM": {"method": {"name": "DD-RSH-CAM supercell at one k-point, with the atoms relaxed from where r²SCAN left them after a search in PBEsol, and corrected for its size, with r²SCAN's changes of energy in a larger supercell of 128 atoms", "program": "Our DFT code, after the semilocal runs in VASP 6.6.1, with our own scripts for the search, the relaxations and the size correction", "known_error": "As it's run here, against 16 measured levels of s and p elements on a site (13 in Si or Ge), this method was 0.10 eV off on average, or 10% of the gap (42% at worst), and mostly too high, where guessing mid-gap is 31% off. That passed our mark. It gave no value for 2 more. The tests of the method as it's run here weren't blind: the calculation, and our rules for which values count, were refined after results on those cases had been seen, though nothing was fitted to them."}, "values": {"host_band_gap_eV": 6.0, "stable_charges": [2, 0], "further_charges_may_be_stable": true, "transition_levels": [{"charges": "+2/0", "above_valence_band_eV": 4.84, "below_conduction_band_eV": 1.17}]}}}, "agreement": "The functionals r²SCAN, HSE06 and DD-RSH-CAM agree that this defect can turn positive (a donor level), and that it is stable at a charge of +2 and 0. A level counts here however deep it is, and needn't dope the crystal. Further charges may be stable in each. The one level that can be compared is (+2/0): r²SCAN, HSE06 and DD-RSH-CAM put it 80%, 79% and 81% of the way up their gaps, and differ by 2% of the gap. These results aren't independent: the hybrids start from r²SCAN's structures and spins, or from each other's, and try no other charge, and r²SCAN takes HSE06's band edges.", "formation_energy_from_the_elements_in_mid_gap": {"about": "The guest comes from its element at 0 K, and any atom that it replaces returns to its own, so no compound limits their chemical potentials. The Fermi level is in the middle of HSE06's gap, and each method has its own lowest charge there. The elements have r²SCAN's structures and magnetic orders in each method, but for weak moments and moves worth under 0.05 eV, and any change that r²SCAN found in a larger supercell is added in each. Unless it's noted otherwise, the r²SCAN and rev-vdW-DF2 values are VASP's, shifted by our DFT code's difference from it on single points in r²SCAN. The HSE06 value comes from the same code and supercells as its levels, with no dispersion forces. The rev-vdW-DF2 value comes from single points in VASP on r²SCAN's structures and spins, at each charge within 0.5 eV of the lowest in r²SCAN. HSE06's and rev-vdW-DF2's formation energies haven't been checked against measurements. HSE06's value rests on elemental Sc, and a hybrid is poorly suited to a metal with partly filled d bands.", "r²SCAN": {"program": "VASP, shifted towards our DFT code", "charge": 2, "energy_eV": 2.31}, "HSE06": {"program": "our DFT code", "charge": 2, "energy_eV": 2.3, "by_charge_with_fermi_level_at_valence_band_top_eV": {"+2": -3.05, "0": 5.45}}, "rev-vdW-DF2": {"program": "VASP, shifted towards our DFT code", "charge": 2, "energy_eV": 2.37}, "agreement": {"on_the_sign": "they agree", "spread_eV": 0.07, "spread_as_percent_of_the_mean_size": 3}}, "explaining_quantities": {"about": "These are for the first supercell, and the charges that came out stable, except those whose energy is only an estimate. Each functional relaxes from the last one's structure, and stops once it's predicted to gain under 8 meV more (16 in r²SCAN, after its first step), so distances may be a few hundredths of an Å off its own minimum, or still the last one's. One k-point can split bonds that should be equal, by as much as 6% for a soft centre in a narrow gap, and so a splitting of that size doesn't show a real distortion. A guest's move off its site may be false too. Orbitals are Kohn–Sham ones at the supercell's one k-point, which misses the band edges, and count from that functional's own valence-band top with no correction for the cell's charge, so they aren't transition levels. The nearest atoms needn't all be bonded.", "host_band_edges_on_r²SCAN's_structure_with_the_mean_potentials_aligned": {"r²SCAN": {"valence_band_top_eV": 0.0, "conduction_band_bottom_eV": 4.67}, "HSE06": {"valence_band_top_eV": -0.62, "conduction_band_bottom_eV": 4.72}}, "host_static_permittivity_in_r²SCAN_principal_values": [8.4, 8.5, 10.1], "r²SCAN": {"moments_and_shares": "within VASP's atomic spheres", "nearest_atoms_of_the_replaced_atom_Å": {"N": [2.03, 2.03, 2.04, 2.07]}, "by_charge": {"+2": {"nearest_atoms_Å": {"N": [1.69, 1.69, 1.69, 1.7]}, "guest_off_its_site_Å": 0.05, "largest_move_of_a_host_atom_Å": 0.38, "the_cell's_moment_μB": 0, "highest_filled_orbital": {"eV": -0.02, "percent_on_the_guest": 0}, "lowest_empty_orbital": {"eV": 5.04, "percent_on_the_guest": 3}}, "0": {"nearest_atoms_Å": {"N": [1.76, 1.76, 1.77, 2.83]}, "guest_off_its_site_Å": 0.03, "largest_move_of_a_host_atom_Å": 0.72, "the_cell's_moment_μB": 0, "highest_filled_orbital": {"eV": 2.18, "percent_on_the_guest": 31}, "lowest_empty_orbital": {"eV": 5.05, "percent_on_the_guest": 2}}}}, "HSE06": {"moments_and_shares": "Hirshfeld's and Voronoi's, in our DFT code", "nearest_atoms_of_the_replaced_atom_Å": {"N": [2.02, 2.02, 2.03, 2.07]}, "by_charge": {"+2": {"nearest_atoms_Å": {"N": [1.68, 1.68, 1.68, 1.69]}, "guest_off_its_site_Å": 0.06, "largest_move_of_a_host_atom_Å": 0.36, "the_cell's_moment_μB": 0, "highest_filled_orbital": {"eV": -0.07, "percent_on_the_guest": 0}, "lowest_empty_orbital": {"eV": 5.94, "percent_on_the_guest": 2}}, "0": {"nearest_atoms_Å": {"N": [1.76, 1.76, 1.76, 2.85]}, "guest_off_its_site_Å": 0.05, "largest_move_of_a_host_atom_Å": 0.74, "the_cell's_moment_μB": 0, "highest_filled_orbital": {"eV": 2.22, "percent_on_the_guest": 33}, "lowest_empty_orbital": {"eV": 5.96, "percent_on_the_guest": 5}}}}, "DD-RSH-CAM": {"moments_and_shares": "Hirshfeld's and Voronoi's, in our DFT code", "nearest_atoms_of_the_replaced_atom_Å": {"N": [2.02, 2.02, 2.03, 2.07]}, "by_charge": {"+2": {"nearest_atoms_Å": {"N": [1.68, 1.68, 1.68, 1.69]}, "guest_off_its_site_Å": 0.05, "largest_move_of_a_host_atom_Å": 0.37, "the_cell's_moment_μB": 0, "highest_filled_orbital": {"eV": -0.08, "percent_on_the_guest": 0}, "lowest_empty_orbital": {"eV": 6.87, "percent_on_the_guest": 1}}, "0": {"nearest_atoms_Å": {"N": [1.75, 1.75, 1.76, 2.85]}, "guest_off_its_site_Å": 0.05, "largest_move_of_a_host_atom_Å": 0.74, "the_cell's_moment_μB": 0, "highest_filled_orbital": {"eV": 2.31, "percent_on_the_guest": 34}, "lowest_empty_orbital": {"eV": 6.83, "percent_on_the_guest": 5}}}}}, "structure": {"host": {"relaxed_in": "r²SCAN", "relaxed_by": "our DFT code", "cell": {"a": 10.037, "b": 6.322, "c": 7.426, "beta": 132.42}, "sites": [["Sc", "2a", 0, 0, 0], ["Al", "2a", 0.0914, 0, 0.6677], ["Al", "2a", 0.5068, 0, 0.0055], ["Al", "2a", 0.5827, 0, 0.6645], ["Al", "4b", 0.2545, 0.253, 0.5017], ["Al", "4b", 0.3413, 0.2476, 0.1728], ["N", "2a", 0.2063, 0, 1.0004], ["N", "2a", 0.2828, 0, 0.6684], ["N", "2a", 0.7005, 0, 0.0034], ["N", "2a", 0.7621, 0, 0.6476], ["N", "4b", 0.0329, 0.2643, 0.1804], ["N", "4b", 0.4455, 0.2523, 0.5034]], "starting_structure": "an ordered model of a disordered alloy, made by putting other elements into a structure from the Materials Project or the Crystallography Open Database and relaxing it with the learned potential PET-OMat"}, "defect_in_r²SCAN": {"supercell_vectors_Å": [[-5.012, 6.322, 5.48], [5.012, 6.322, -5.48], [-5.026, 6.322, -5.484]], "the_16_nearest_atoms_from_the_guest_by_charge_Å": {"+2": [["N", -0.54, 1.38, 0.8], ["N", -0.53, -1.39, 0.8], ["N", -0.56, -0.01, -1.59], ["N", 1.7, -0.01, -0.01], ["Al", 2.45, 1.59, 0.94], ["Al", 2.46, -1.6, 0.94], ["Al", -2.54, 1.54, 0.89], ["Al", -2.54, -1.54, 0.89], ["Al", 2.49, 0.0, -1.87], ["Al", 0.0, 1.59, -2.69], ["Al", 0.0, -1.6, -2.69], ["Al", 0.0, 1.53, 2.73], ["Al", 0.0, -1.54, 2.73], ["Al", 0.02, 3.14, -0.04], ["Al", -2.58, 0.0, -1.79], ["Al", 0.01, -3.15, -0.04]], "0": [["N", -0.62, 1.41, 0.85], ["N", -0.62, -1.41, 0.85], ["N", -0.66, 0.0, -1.64], ["N", 2.83, 0.0, -0.02], ["Al", 0.07, -3.07, 0.0], ["Al", 0.07, 3.07, 0.0], ["Al", 0.06, 1.55, -2.66], ["Al", 0.06, -1.55, -2.66], ["Al", 0.06, 1.54, 2.69], ["Al", 0.06, -1.54, 2.69], ["Al", -2.57, -1.54, 0.91], ["Al", -2.57, 1.54, 0.91], ["Al", -2.61, 0.0, -1.78], ["N", -3.19, 0.0, 0.01], ["Al", 2.69, 1.56, 0.93], ["Al", 2.69, -1.56, 0.93]]}}}, "notes": {"on all the methods": ["Charges from +2 to 0 were calculated, in a supercell of 64 atoms whose images lie 9.8 Å apart. There, at one mean-value k-point, away from Γ, VASP relaxed 35 defect structures with PBEsol, and then, with r²SCAN, the best at each charge that the defect held. A relaxation stops, often at its first step in the second functional, once it is predicted to gain under 4 meV more in the first or 8 meV in the second (16 after its first step), and that gain is counted. One that runs out of steps may have up to 50 meV left. The size correction (after Kumagai and Oba) uses a static permittivity of 8.4 to 10.1 by axis. Of the structures in PBEsol, 16 began from random distortions, at charges of +2 and 0. Where PBEsol left other forms near the best there, the lowest few were relaxed in r²SCAN too. Last, six in PBEsol began from the best structure of a nearby charge. That stage found no clearly lower state that is counted.", "No run was made at a negative charge, since the search stops where PBEsol shows no level of the defect's own for more electrons, so such a state isn't ruled out.", "Only the nearest neighbours are listed, so longer bonds may be left out.", "Every value leaves out spin–orbit coupling, which in r²SCAN hardly changes the host's gap.", "The host was relaxed with its symmetry kept. On a coarser k-mesh that both codes took, VASP's gap with the supercell's PAW files differs from our DFT code's in HSE06 by −0.011 eV (−0.2%), and in DD-RSH-CAM by −0.051 eV (−0.8%). The conduction-band bottom is set by our DFT code's gap, so depths below it from VASP's cells would change by as much against VASP's own.", "DD-RSH-CAM's share of exact exchange comes from the electronic permittivity in r²SCAN, and wasn't made self-consistent. Fitted to the screening in the random-phase approximation on r²SCAN's bands, its inverse range is 1.42 Å⁻¹.", "The search can still miss a lower structure. In 91 settled defects of a random sample, twelve further random starting structures at each charge that they held lowered the least energy at some Fermi level by over 0.1 eV in 11, in r²SCAN's first supercell. The median of those falls was 0.4 eV (17% of the gap), and the largest 1.9 eV. Counting unstable charges too, 27 of 424 states fell by over 0.1 eV. This record's values include no such further random structures.", "To scale any error here, 0.1 eV is 1.9% of this crystal's gap in HSE06. The tests and other runs of ours that the methods' notes cite mostly used earlier builds of the programs."], "on r²SCAN": ["Aligned by the mean electrostatic potential, HSE06's valence-band top lies 0.62 eV below r²SCAN's, and its conduction-band bottom 0.05 eV above r²SCAN's, whose gap is 4.67 eV with the supercell's settings. Unless it is said below, a deep level stays put while those edges move, so its depth changes by that edge's shift.", "With r²SCAN, VASP also relaxed the states that are stable or nearly so in a larger supercell, of 128 atoms whose images lie 11.9 Å apart, and corrected them likewise. That changed their energies by +0.02 eV at +2, +0.04 eV at +1, +0.02 eV at +1 with the electron trapped and +0.17 eV at 0. The results include those changes, while the structures and the relaxation that follows a capture are the first cell's. Any other charge takes the change of the nearest one that was repeated without a trapped carrier. Counting from the valence-band top, the first cell alone gave (+2/0) at 4.23 eV.", "The level (+2/0) takes more than one electron at once (negative U), and there the charge +1 lies 0.17 eV higher with its electron self-trapped (and its self-interaction taken out).", "At a charge of +2, it has 4 N at 1.69 Å, where Sc had 4 N at 2.02 to 2.07 Å. At a charge of 0, it has 3 N at 1.76 Å, where Sc had 4 N at 2.02 to 2.07 Å (of which 1 N is now 2.83 Å away), and one N atom has moved 0.7 Å away from the defect's site.", "These energies put the crystal 84 meV per atom above its competing phases of other formulas, so it is taken as level with them, which narrows the chemical potentials' range or fixes them.", "The following capture's numbers are only for information, and aren't settled, since one of its two states is never stable. At a charge of +1 the defect can capture a hole from the valence-band top, which frees 4.47 eV. The atoms then move, by 2.5 amu^½ Å in mass-weighted distance, and give 2.41 eV to phonons, so the emission peaks at 2.06 eV. Of that relaxation, 0.26 eV is the correction for the cell's size, mostly for the ions' polarisation beyond it. The motion and its forces are only those within the cell. By the forces that set off that motion, the phonons' mean energy is 55 meV, and so the Huang–Rhys factor is 44. That makes the band 0.86 eV wide at half its height in the cold, and 0.97 eV at 300 K. The two states' parabolas cross 0.44 eV up, which is the classical barrier to capture without light. Any error in HSE06's gap passes into these energies. This capture is at the level (+2/+1), 4.47 eV above the valence-band top and 0.87 eV below the conduction-band bottom. That isn't among the levels above, since the state at a charge of +1 misses being stable by 0.17 eV where it comes nearest. In that state the electron traps itself. 35% of its orbital is on one P, with 51% in all on four N nearby. The P's 4 bonds to N, of 1.69 Å, lengthen by between 0.04 and 0.59 Å.", "With the Fermi level at the valence-band top, the formation energy is −1.71 eV at a charge of +1. By these runs that charge is never stable.", "N₂ is taken as no richer than at 1000 K and 1 bar, and all else is at 0 K. With the Fermi level less than 3.09 eV above the valence-band top its energy is below zero, so it would form until it had pushed the Fermi level back. No growth is in equilibrium with so unstable a crystal. ", "HSE06 often makes so wide a gap too narrow, by a few tenths of an eV or, in the widest, by over 2 eV, so levels may lie further from one edge or both than is given, and one just inside the true gap may be missed. The edges' error also passes into the formation energies of charged states, and of those with a shallow or localised carrier.", "The chemical potentials rest on energies at 0 K in r²SCAN, by our DFT code, of the elements, the host and any competing phases, each relaxed within its symmetry and searched for lower magnetic states in small cells. Those phases were picked from lists of known and predicted crystals by earlier calculations and learned potentials' estimates, so one may have been missed. Unmeasured cells that seem to be only the host with a little of the guest weren't counted.", "The potentials depend on a compound of which our lists have no measured structure. If it isn't really so stable, the defect would usually cost less."], "on HSE06": ["Our DFT code then relaxed the perfect cell and four of the defect's structures in HSE06, on the same lattice. The perfect cell's atoms moved by up to 0.01 Å, which gained 0.01 eV, and the defect's structures were given the same moves beforehand. The valence-band top and the gap of 5.35 eV are HSE06's by our DFT code for the crystal's own cell, whose atoms were relaxed likewise, but on a k-mesh and with its symmetry kept. That hardly changed the gap.", "At each structure's end our DFT code searched for a lower electronic state, with the net spin free. The atoms were held in that search, so it can miss a state that is lower only once they have moved. For the states that count it found none more than 0.03 eV lower.", "With r²SCAN, VASP also relaxed the states that are stable or nearly so in a larger supercell, of 128 atoms whose images lie 11.9 Å apart, and corrected them likewise. That changed their energies by +0.02 eV at +2, +0.02 eV at +1 and +0.17 eV at 0. HSE06 wasn't run in that cell, and its energies at those charges are given the same changes. Any other charge takes the change of the nearest one that was repeated without a trapped carrier. Where its own electron is spread and not trapped, that state takes the change of the one without it.", "As the Fermi level rises through the gap, the defect's charge goes from +2 to 0. (+2/0) lies 4.25 eV above the valence-band top and 1.09 eV below the conduction-band bottom. It takes more than one electron at once (negative U), and there the charge +1 lies 0.85 eV higher. No negative state was found to be stable in the gap.", "Counting from the valence-band top, the study from r²SCAN's energies, in the same gap, has (+2/0) at 4.30 eV.", "At a charge of +2, it has 4 N at 1.69 Å, where Sc had 4 N at 2.02 to 2.06 Å. At a charge of 0, it has 3 N at 1.76 Å, where Sc had 4 N at 2.02 to 2.06 Å (of which 1 N is now 2.85 Å away), and one N atom has moved 0.7 Å away from the defect's site.", "The defect's own relaxation in HSE06 gained 0.00 eV at +2, 0.01 eV at +1 and 0.00 eV at 0.", "HSE06 often makes so wide a gap too narrow, by a few tenths of an eV or, in the widest, by over 2 eV, so levels may lie further from one edge or both than is given, and one just inside the true gap may be missed."], "on DD-RSH-CAM": ["Our DFT code then relaxed the perfect cell and four of the defect's structures in DD-RSH-CAM, on the same lattice. The perfect cell's atoms moved by up to 0.01 Å, which gained 0.01 eV, and the defect's structures were given the same moves beforehand. The valence-band top and the gap of 6.00 eV are DD-RSH-CAM's by our DFT code for the crystal's own cell, whose atoms were relaxed likewise, but on a k-mesh and with its symmetry kept. That hardly changed the gap. DD-RSH-CAM's share of exact exchange falls from 100% at short range to 22% at long range, which is the inverse of the crystal's electronic permittivity, and is half way between at 0.3 Å.", "At each structure's end our DFT code searched for a lower electronic state, with the net spin free. The atoms were held in that search, so it can miss a state that is lower only once they have moved. For the states that count it found none more than 0.03 eV lower.", "With r²SCAN, VASP also relaxed the states that are stable or nearly so in a larger supercell, of 128 atoms whose images lie 11.9 Å apart, and corrected them likewise. That changed their energies by +0.02 eV at +2, +0.02 eV at +1 and +0.17 eV at 0. DD-RSH-CAM wasn't run in that cell, and its energies at those charges are given the same changes. Any other charge takes the change of the nearest one that was repeated without a trapped carrier. Where its own electron is spread and not trapped, that state takes the change of the one without it.", "As the Fermi level rises through the gap, the defect's charge goes from +2 to 0. (+2/0) lies 4.84 eV above the valence-band top and 1.17 eV below the conduction-band bottom. It takes more than one electron at once (negative U), and there the charge +1 lies 0.87 eV higher. No negative state was found to be stable in the gap.", "Counting from the valence-band top, the study from r²SCAN's energies, in HSE06's gap of 5.3 eV, has (+2/0) at 4.30 eV. That puts (+2/0) 1.05 eV below HSE06's conduction-band bottom.", "At a charge of +2, it has 4 N at 1.68 Å, where Sc had 4 N at 2.02 to 2.06 Å. At a charge of 0, it has 3 N at 1.75 Å, where Sc had 4 N at 2.02 to 2.06 Å (of which 1 N is now 2.85 Å away), and one N atom has moved 0.7 Å away from the defect's site.", "The defect's own relaxation in DD-RSH-CAM gained 0.01 eV at +2, 0.01 eV at +1 and 0.01 eV at 0."]}, "run_times": ["HSE06 single point, with a search for lower states, in our DFT code (64 atoms): 113 s on 8 vCPUs (AMD EPYC).", "HSE06 relaxation, with a search for lower states, in our DFT code, 5 runs (64 atoms): 65 to 345 s each on 8 vCPUs (AMD EPYC, Intel Xeon).", "HSE06 band edges of the host in our DFT code (16 atoms): 15 s on 16 vCPUs (AMD EPYC).", "HSE06 relaxation of the host's own cell in our DFT code (16 atoms): 73 s on 8 vCPUs (Intel Xeon).", "HSE06 band edges of the host in our DFT code (16 atoms): 43 s on 8 vCPUs (AMD EPYC).", "DD-RSH-CAM single point, with a search for lower states, in our DFT code (64 atoms): 198 s on 8 vCPUs (AMD EPYC).", "DD-RSH-CAM relaxation, with a search for lower states, in our DFT code, 5 runs (64 atoms): 95 to 746 s each on 8 vCPUs (AMD EPYC, Intel Xeon).", "DD-RSH-CAM band edges of the host in our DFT code (16 atoms): 23 s on 16 vCPUs (AMD EPYC).", "DD-RSH-CAM relaxation of the host's own cell in our DFT code (16 atoms): 127 s on 8 vCPUs (Intel Xeon).", "DD-RSH-CAM band edges of the host in our DFT code (16 atoms): 192 s on 8 vCPUs (Intel Xeon).", "HSE06 single point of a reference in our DFT code, 2 runs (2 to 4 atoms): 32 to 54 s each on 8 vCPUs (AMD EPYC, Intel Xeon).", "r²SCAN single point, with a search for lower states, in our DFT code, 3 runs (64 atoms): 20 to 83 s each on 8 vCPUs (AMD EPYC, Intel Xeon).", "r²SCAN single point of a reference in our DFT code, 2 runs (2 to 4 atoms): 4 to 8 s each on 8 vCPUs (AMD EPYC)."]}